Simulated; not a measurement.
{"formula": "Ba2Sn3Ge", "space_group": "Pmm2", "property": "Mössbauer parameters", "of": {"nucleus": "119Sn"}, "method": {"name": "r²SCAN", "program": "dft", "known_error": "In our tests its isomer shifts missed 27 measured ones by 0.12 mm/s on average, and its splittings were typically a quarter off, and too large for tin(II)."}, "notes": ["The parameters are for atoms at rest. Velocities are for the γ ray of 23.87 keV. The splitting has the sign of eQVzz, for the excited level's tabulated quadrupole moment Q of −132 mb (Stone, IAEA, INDC(NDS)-0833, 2021). A site's number counts its element's sites in the structure's order.", "The isomer shift is against CaSnO₃ or SnO₂, from the density at the nucleus by a straight line that is fitted to the measured shifts of 27 sites. How well it ranks similar crystals hasn't been tested.", "Spin–orbit coupling is left out, which can move the gradients at and beside Sn. In our tests it moved some heavy elements' by next to nothing, and Bi's in Bi₂Se₃ by over half.", "Where the asymmetry is near 1, the signs and Vzz's axis say little."], "structure": {"cell": {"a": 4.647, "b": 4.975, "c": 8.953}, "sites": [["Ba", "1a", 0, 0, 0], ["Ba", "1c", 0.5, 0, 0.4809], ["Sn", "1b", 0, 0.5, 0.313], ["Sn", "1b", 0, 0.5, 0.6503], ["Sn", "1d", 0.5, 0.5, 0.8384], ["Ge", "1d", 0.5, 0.5, 0.1486]], "relaxed_in": "r²SCAN", "starting_structure": "a calculated one from the Alexandria database"}, "values": {"sites": {"Sn1": {"isomer_shift_mm_per_s": 2.31, "quadrupole_splitting_mm_per_s": 1.18, "Vzz_1e21_V_per_m2": -13.6, "asymmetry": 0.53, "Vzz_axis": "along b"}, "Sn2": {"isomer_shift_mm_per_s": 2.26, "quadrupole_splitting_mm_per_s": -0.99, "Vzz_1e21_V_per_m2": 10.7, "asymmetry": 0.88, "Vzz_axis": "along c (towards a neighbouring Sn)"}, "Sn3": {"isomer_shift_mm_per_s": 2.22, "quadrupole_splitting_mm_per_s": -0.88, "Vzz_1e21_V_per_m2": 9.81, "asymmetry": 0.71, "Vzz_axis": "along c (towards a neighbouring Ge)"}}, "mean_isomer_shift_mm_per_s": 2.26}, "ground_state": {"method": "r²SCAN", "program": "dft", "energy_above_hull_meV_per_atom": 103, "magnetic_order": "none"}, "notes_on_the_results": {"notes": ["By Löwdin's projections, Sn1's valence shell holds 1.43 s and 2.66 p electrons, of which the p orbital along the axis of Vzz holds 1.05 electrons, and the two across it 0.80 each on average; Sn2's valence shell holds 1.43 s and 2.74 p electrons, of which the p orbital along the axis of Vzz holds 0.81 electrons, and the two across it 0.97 each on average; Sn3's valence shell holds 1.40 s and 2.71 p electrons, of which the p orbital along the axis of Vzz holds 0.79 electrons, and the two across it 0.96 each on average. These counts move charge from anions to cations, so they compare only between sites with like neighbours, and to about 0.03 electron. In our tests such counts followed large changes of a gradient, but not always those of about 10%. In a few test crystals an s electron was worth about +3.6 mm/s of shift, and a p electron −0.4."]}, "run_times": {"this_property": ["r²SCAN single point with electric field gradients (6 atoms, 1,872 k-points): 25 s on 16 vCPUs (AMD EPYC).", "r²SCAN single point with electric field gradients (6 atoms, 900 k-points): 51 s on 4 vCPUs (AMD EPYC).", "r²SCAN single point (6 atoms, 432 k-points): 35 s on 4 vCPUs (AMD EPYC).", "Together these used 12 vCPU-minutes."]}}